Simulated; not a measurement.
{"formula": "Sb2OTe2", "space_group": "C2/m", "property": "Mössbauer parameters", "of": {"nucleus": "121Sb"}, "method": {"name": "r²SCAN+rVV10", "program": "dft", "known_error": "In our tests its isomer shifts missed 16 measured ones by 0.5 mm/s on average, and its quadrupole couplings missed 83 measured ones of various elements, three of them Sb's, by 10% in the median."}, "notes": ["The parameters are for atoms at rest. Velocities are for the γ ray of 37.13 keV. The coupling is eQVzz, for the ground level's tabulated quadrupole moment Q of −543 mb (Stone, IAEA, INDC(NDS)-0833, 2021). A site's number counts its element's sites in the structure's order.", "The isomer shift is against InSb, from the density at the nucleus by a straight line that is fitted to the measured shifts of 16 sites. In our tests that line put InSb itself at +0.47 mm/s, and not at zero. How well it ranks similar crystals hasn't been tested.", "Spin–orbit coupling is left out, which can move the gradients at and beside Sb and Te. In our tests it moved some heavy elements' by next to nothing, and Bi's in Bi₂Se₃ by over half.", "Where the asymmetry is near 1, the signs and Vzz's axis say little.", "The remaining notes are on the crystal's structure and ground state.", "The ground state's two gaps alone don't show whether spin–orbit coupling has inverted the bands.", "Without spin–orbit coupling, a narrow gap in r²SCAN+rVV10 of a compound of Sb, Te, Hg or Tl can be too wide as well as too narrow."], "values": {"sites": {"Sb1": {"isomer_shift_mm_per_s": -5.69, "quadrupole_coupling_mm_per_s": 5.57, "Vzz_1e21_V_per_m2": -12.7, "asymmetry": 0.24, "Vzz_axis": "towards a neighbouring Te"}, "Sb2": {"isomer_shift_mm_per_s": -4.53, "quadrupole_coupling_mm_per_s": 13.03, "Vzz_1e21_V_per_m2": -29.7, "asymmetry": 0.87, "Vzz_axis": "at 46° to its shortest bond (to O)"}}, "mean_isomer_shift_mm_per_s": -5.11}, "structure": {"cell": {"a": 12.039, "b": 4.227, "c": 11.207, "beta": 103.61}, "sites": [["Sb", "4i", 0.1138, 0, 0.3781], ["Sb", "4i", 0.2087, 0, 0.8801], ["O", "4i", 0.2591, 0, 0.0641], ["Te", "4i", 0.351, 0, 0.4078], ["Te", "4i", 0.4268, 0, 0.8213]], "relaxed_in": "r²SCAN+rVV10", "starting_structure": "a guess, made by putting other elements into another crystal's structure, and relaxing or resizing it with learned potentials"}, "ground_state": {"method": "r²SCAN+rVV10", "program": "dft", "energy_above_hull_meV_per_atom": 50, "magnetic_order": "none"}, "notes_on_the_results": {"notes": ["By Löwdin's projections, Sb1's valence shell holds 1.91 s and 2.75 p electrons, of which the p orbital along the axis of Vzz holds 0.96 electrons, and the two across it 0.89 each on average; Sb2's valence shell holds 1.78 s and 2.16 p electrons, of which the p orbital along the axis of Vzz holds 0.92 electrons, and the two across it 0.62 each on average. These counts move charge from anions to cations, so they compare only between sites with like neighbours, and to about 0.03 electron. In our tests such counts followed large changes of a gradient, but not always those of about 10%. In a few test crystals an s electron was worth about −19 mm/s of shift, and a p electron +1."]}, "run_times": {"this_property": ["r²SCAN+rVV10 single point with electric field gradients (10 atoms, 150 k-points): 13 s on 16 vCPUs (AMD EPYC).", "r²SCAN+rVV10 single point (10 atoms, 150 k-points): 11 s on 16 vCPUs (AMD EPYC).", "Together these used 6.4 vCPU-minutes."]}}